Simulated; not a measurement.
{"formula": "MgWTe3O12", "space_group": "P2", "property": "relaxed structure and formation energy", "method": {"name": "r²SCAN", "program": "our DFT code", "known_error": "On oxides and halides in our tests, it missed measured formation enthalpies by 0.07 eV per atom and volumes by 1% on average. Its competing phases and elements may have used any of our builds. Put on one zero, their energies agreed within 0.13 meV per atom in nine of ten, but about one magnetic run in fifty ended in another state."}, "notes": ["A learned potential took the relaxation's first steps, and DFT finished it. No distortion of lower symmetry was looked for, except any that an order of spins or orbitals brings, so the crystal may be unstable against one.", "The values with spin–orbit coupling rest on a further run, with no atom moved. All the others leave it out. In our tests on six compounds, our DFT code and VASP differed by 0.01 eV per atom on average in the coupling's effect on the formation energy.", "The hull is built from a list of measured and predicted phases of these elements, in the same method. Most of those were relaxed by a learned potential and then loosely by DFT, which in a few left the potential's cell as it was.", "In our tests the cohesive energies of 22 transition metals missed by 0.4 eV per atom on average, and a compound carries its elements' errors in proportion.", "A label such as Te1 counts that element's sites, in the structure's order.", "The formation energy is relative to hcp Mg, bcc W, trigonal Te and O₂ molecules.", "The gap in r²SCAN is typically 20 to 30% too narrow, by our tests."], "structure": {"cell": {"a": 5.155, "b": 8.634, "c": 5.193, "beta": 92.36}, "sites": [["Mg", "1a", 0, -0.0049, 0], ["W", "1c", 0.5, 0.6981, 0], ["Te", "1a", 0, 0.3967, 0], ["Te", "1b", 0, 0.2139, 0.5], ["Te", "1d", 0.5, 0.8968, 0.5], ["O", "2e", 0.1889, 0.3797, 0.6889], ["O", "2e", 0.1889, 0.0603, 0.6823], ["O", "2e", 0.2059, 0.2313, 0.1878], ["O", "2e", 0.2538, 0.5462, 0.1042], ["O", "2e", 0.2803, 0.8558, 0.1512], ["O", "2e", 0.3141, 0.731, 0.6826]], "relaxed_in": "r²SCAN", "before_relaxation": {"source": "a calculated one from the Materials Project", "space_group": "P2", "cell": {"a": 5.202, "b": 8.73, "c": 5.287, "beta": 91.94}, "sites": [["Mg", "1a", 0, 0, 0], ["W", "1c", 0.5, 0.7, 0], ["Te", "1a", 0, 0.3967, 0], ["Te", "1b", 0, 0.2144, 0.5], ["Te", "1d", 0.5, 0.896, 0.5], ["O", "2e", 0.19, 0.3805, 0.6884], ["O", "2e", 0.1948, 0.0603, 0.6769], ["O", "2e", 0.2044, 0.2286, 0.1849], ["O", "2e", 0.2529, 0.5454, 0.1079], ["O", "2e", 0.2799, 0.8593, 0.1509], ["O", "2e", 0.3135, 0.7287, 0.6822]]}}, "values": {"formation_energy_eV_per_atom": -1.46, "energy_above_hull_meV_per_atom": 123, "cohesive_energy_eV_per_atom": 4.44, "band_gap_eV": 1.67, "gap_is_direct": false, "least_direct_gap_eV": 2.03, "density_g_per_cm3": 5.63, "volume_Å3_per_atom": 13.58, "magnetic_order": "none", "formation_energy_with_spin_orbit_eV_per_atom": -1.444, "band_gap_with_spin_orbit_eV": 1.65, "least_direct_gap_with_spin_orbit_eV": 2.0, "dimensions_of_bonding": 3, "is_polar": true, "nearest_neighbours_Å": {"Te–O": 1.88, "W–O": 1.89, "Mg–O": 2.01}, "neighbours": {"Mg": "6 O (2 at 2.01, 2 at 2.03 and 2 at 2.48 Å) [MgO₆ octahedron, uneven bonds, angles 69 to 107°]", "W": "6 O (2 at 1.89, 2 at 1.92 and 2 at 1.96 Å) [WO₆ octahedron, angles 80 to 100°]", "Te1 and Te2": "6 O at 1.88 to 2.01 Å [TeO₆ octahedron, angles 79 to 100°]", "Te3": "6 O (2 at 1.99, 2 at 2.13 and 2 at 2.36 Å)", "O1": "2 Te at 1.93 and 1.97 Å (102° apart)", "O2": "2 Te at 1.88 and 2.36 Å and 1 Mg at 2.03 Å", "O3": "2 Te at 1.98 and 2.01 Å (99° apart) and 1 Mg at 2.48 Å", "O4 and O6": "1 Te at 1.90 to 1.99 Å and 1 W at 1.89 to 1.92 Å (Te–O–W 107 to 147°)", "O5": "1 W at 1.96 Å, 1 Mg at 2.01 Å and 1 Te at 2.13 Å"}, "shortest_distances_of_other_pairs_Å": {"Mg–W": 3.64}, "lowest_mixture_of_other_formulas": [{"formula": "Te2O5", "space_group": "P2_1", "share_of_atoms": 0.412, "formation_energy_eV_per_atom": -1.001, "structure_is_from": "the Materials Project"}, {"formula": "MgTeO4", "space_group": "P2/c", "share_of_atoms": 0.353, "formation_energy_eV_per_atom": -1.775, "structure_is_from": "the Materials Project"}, {"formula": "WO3", "space_group": "Pbcn", "share_of_atoms": 0.235, "formation_energy_eV_per_atom": -2.313, "structure_is_from": "the Materials Project"}], "energy_above_that_mixture_meV_per_atom": 123}, "notes_on_the_results": {"notes": ["Through its 6 O, Mg shares edges with 3 Te, and corners with 2 W and 4 Te. Through its 6 O, W shares edges with 2 Te, and corners with 2 Mg and 2 Te. Through its 6 O, Te1 shares edges with 1 Mg and 2 Te, and corners with 2 W. Through its 6 O, Te2 shares edges with 2 Mg and 2 Te, and corners with 2 Te (Te–O–Te 124°). Through its 6 O, Te3 shares edges with 2 W, and corners with 4 Mg and 2 Te (Te–O–Te 124°).", "Another structure of this formula, one from the Materials Project in space group P2 too but with its atoms arranged differently, lies 11 meV per atom below the crystal. That structure has a formation energy of −1.471 eV per atom and 13.7 Å³ per atom, and is listed with 17 atoms in its primitive cell. On its own mesh of k-points, that structure's gap is 2.1 eV in r²SCAN.", "No moments survive from a start with parallel spins.", "The band gap is indirect, from a point near k = (0.14, 0.5, 0.23) to Γ. The least direct gap lies at a point near k = (0.06, 0, −0.11). Here k is in the reciprocal axes of the conventional cell."]}, "run_times": {"relaxation_and_ground_state": ["The learned potential PET-MAD, first guess at the structure, which DFT may not use (17 atoms): 18 s on 4 vCPUs (AMD EPYC).", "Our DFT code, r²SCAN single point, 2 runs (17 atoms): 15 s (36 k-points) and 25 s (48 k-points, spin-polarised) on 4 vCPUs (AMD EPYC).", "Our DFT code, r²SCAN single point (17 atoms, 168 k-points): 15 s on 16 vCPUs (AMD EPYC).", "Our DFT code, r²SCAN relaxation (17 atoms, 48 k-points, 10 steps): 11 s on 16 vCPUs (AMD EPYC).", "Our DFT code, r²SCAN single point with band energies (17 atoms, 48 k-points, bands at 94 k-points): 13 s on 16 vCPUs (AMD EPYC).", "Our DFT code, r²SCAN single point with band energies, 2 runs (17 atoms, 48 k-points): 18 s (bands at 10 k-points) and 23 s (bands at 34 k-points) on 4 vCPUs (AMD EPYC).", "Our DFT code, r²SCAN+SOC single point with band energies (17 atoms, 36 k-points, bands at 15 k-points): 16 s on 16 vCPUs (AMD EPYC).", "Together these used 21 vCPU-minutes."]}}